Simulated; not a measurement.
{"formula": "Cr3B7O13Br", "space_group": "F-43c", "property": "refractive index and optical absorption", "method": {"name": "r²SCAN+U by independent particles, moved to HSE06's gap, without excitons, local fields, phonons or spin–orbit coupling", "program": "dft", "known_error": "We have no test on magnets, and in our tests on 54 other crystals with direct gaps over 1.2 eV, it missed the refractive index measured below the gap by 3% on average."}, "notes": ["In a magnet one shift for all transitions is crude, and those within an ion's own shell, which colour many such crystals, are missing.", "The onsets share the error of HSE06's gap. In our tests on 44 magnetic insulators of 3d metals, HSE06 missed the measured gap, mostly an edge of absorption, by 0.7 eV on average, and was usually too wide.", "The remaining notes are on the crystal's structure and ground state.", "In our tests on oxides, the gap in r²SCAN with a U missed measured ones by 0.5 eV on average, and was about as often too wide as too narrow.", "r²SCAN+U can choose the wrong magnetic order, or give one to a crystal that really has none."], "caution": "The crystal's structure or ground state is in some doubt; see the notes after the results.", "structure": {"cell": {"a": 12.141}, "sites": [["Cr", "24c", 0, 0.25, 0.25], ["B", "24d", 0.25, 0, 0], ["B", "32e", 0.0799, 0.0799, 0.0799], ["O", "8a", 0, 0, 0], ["O", "96h", 0.0191, 0.0963, 0.1797], ["Br", "8b", 0.25, 0.25, 0.25]], "relaxed_in": "r²SCAN+U (U = 1 eV on Cr)", "starting_structure": "a measured one from the Crystallography Open Database"}, "values": {"refractive_index_at_long_wavelengths": 1.77, "electronic_permittivity": 3.15, "refractive_index_at_589_nm": 1.79, "abbe_number": 59, "onset_of_direct_absorption_at_1_per_μm_eV": 4.38, "onset_above_band_gap_eV": 0.04, "onset_of_direct_absorption_at_10_per_μm_eV": 6.31, "direct_absorption_at_589_nm_per_μm": 0, "efficiency_of_an_ideal_solar_cell_0.5_μm_thick_by_direct_absorption_percent": 0.0}, "ground_state": {"method": "r²SCAN+U", "program": "dft", "energy_above_hull_meV_per_atom": 0, "magnetic_order": "antiferromagnetic"}, "notes_on_the_results": {"notes": ["Every transition is moved up by 1.82 eV, which makes the least direct gap 4.37 eV, as in HSE06. The band gap in HSE06 is 4.34 eV, and without phonons nothing is absorbed between the two.", "The transition across r²SCAN+U's least direct gap, at L, is weak: its Kane energy 2|p|²/m is 0.03 eV, as a mean over polarisations. That is summed over the 3 transitions within about 0.03 eV of the lowest. The first transition at that point whose mean Kane energy is 1 eV or more lies 1.98 eV higher.", "The polarisations' onsets lie close together: their spread, from where one reaches 1 per μm to where all do, is 0.02 eV.", "Up to 11 eV, the mean ε₂, smoothed by 0.1 eV, has peaks of 3.4 at 6.5 eV, 0.39 at 7.5 eV, 4.7 at 9.2 eV and 2.3 at 10.4 eV.", "The remaining notes are on the crystal's structure and ground state.", "The lowest calculated mixture of competing phases rests on the fitted energy of Cr, with which that metal's compounds are usually off by 0.1 eV for each of its atoms, and seldom by over 0.3. Alloys and other metal-rich compounds of Cr are left out in r²SCAN+U, and one of them might lower the mixture."]}, "run_times": {"this_property": ["HSE06 single point with band energies (48 atoms, 16 k-points, bands at 2 k-points, spin-polarised): 2.4 min on 16 vCPUs (AMD EPYC).", "r²SCAN+U single point with independent-particle optics (48 atoms, 5×5×5 k-mesh, 290 bands, k·p interpolation between the k-points, spin-polarised): 2.8 min on 16 vCPUs (AMD EPYC).", "r²SCAN+U single point with independent-particle optics (48 atoms, 5×5×5 k-mesh, 1 k-point for the optics, 97 empty bands, spin-polarised): 2.6 min on 16 vCPUs (AMD EPYC).", "Together these used 2.1 vCPU-hours."]}}